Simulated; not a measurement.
{"formula": "Mg17Al12", "space_group": "I-43m", "property": "dilute substitutional solute", "of": {"solute": "V"}, "method": {"name": "r²SCAN supercell, relaxed in a fixed cell and corrected for its strain", "program": "dft", "known_error": "In pure non-magnetic metals, plain r²SCAN missed 22 measured heats of solution by 0.13 eV on average and up to 0.5, 32 changes of volume by 0.6 Å³ and up to 3.8, with transition metals' the worst, and 18 bindings with a vacancy by 0.07 eV and up to 0.2, and all three heats at saturation were 0.3 to 0.7 eV too high; no compound was checked."}, "notes": ["One atom of V took the place of one of Mg or Al in a supercell of 58 atoms that repeats every 10.5 Å, and the atoms were relaxed in the fixed cell. Each of four unlike sites was calculated.", "An element's sites are numbered in the order in which the structure lists them."], "values": {"replaces": "Mg", "site": ["Mg", "24g", 0.1432, 0.1432, 0.4592], "heat_of_solution_from_its_element_eV": 0.09, "chemical_potential_of_the_replaced_atom_for_that_heat_from_its_element_eV": -0.03, "heat_of_solution_at_saturation_eV": 1.79, "change_of_volume_Å3_per_solute_atom": -10.3, "solute_moment_μB": 2.6}, "structure": {"cell": {"a": 10.459}, "sites": [["Mg", "2a", 0, 0, 0], ["Mg", "8c", 0.1726, 0.1726, 0.1726], ["Mg", "24g", 0.1432, 0.1432, 0.4592], ["Al", "24g", 0.0907, 0.0907, 0.7237]], "relaxed_in": "r²SCAN", "starting_structure": "a calculated one from the Materials Project"}, "ground_state": {"method": "r²SCAN", "program": "dft", "energy_above_hull_meV_per_atom": 1, "magnetic_order": "none"}, "notes_on_the_results": {"notes": ["Its heat of solution on Mg3 is 0.09 eV, counted from bcc V (space group Im-3m). That is for the growth of the host that favours the solute most, with a chemical potential, counted from the element at 0 K, of −0.03 eV for Mg, in equilibrium with solid MgAl₂ from the Materials Project and solid Mg₃Al₂ from OQMD. The heat would be 0.28 eV on Al, 0.32 eV on Mg2 and 0.52 eV on Mg1, in the growth that favours each. At saturation the heat on Mg3 is 1.79 eV, with chemical potentials, counted from the elements at 0 K, of −1.70 eV for V and −0.03 eV for Mg, in equilibrium with solid MgAl₂ from the Materials Project, solid Mg₃Al₂ from OQMD and solid Mg₃V₂Al₁₈ from the Materials Project. That heat depends on how stable solid Mg₃Al₂ really is, for which only a predicted structure was used. The higher the heat at saturation, the less dissolves.", "With the V on Mg3, relaxing moves the nearest atoms: 5 Al by 0.08 Å inwards; 7 Mg by 0.05 Å inwards on average. The V ends 0.03 Å off the site, and as nearest neighbours has 5 Al at 2.79 to 3.09 Å and 7 Mg at 2.94 to 3.12 Å. By the cell's stress and the host's bulk modulus, each atom of V would shrink the crystal by 10.3 Å³, or 52% of a mean atom's volume. For the fixed cell's strain, 0.01 eV has been taken off its energy there. The V has a moment of 2.58 μB. A real solute's may fluctuate or be screened, which this calculation can't show, and its size and heat depend on it. The cell has a net moment of 3.08 μB, along the solute's.", "On Al the V would change the volume by −0.7 Å³, has a moment of 2.47 μB, and has 3 Al at 2.66 to 2.69 Å and 8 Mg at 2.88 to 3.14 Å. On Mg2 it would change the volume by −7.8 Å³, has a moment of 2.69 μB, and has 7 Mg at 2.87 to 3.60 Å and 9 Al at 2.90 to 3.90 Å. On Mg1 it would change the volume by −8.3 Å³, has a moment of 2.74 μB, and has 4 Mg at 3.07 Å and 12 Al at 3.15 Å.", "No site between the atoms was calculated. Each cell was relaxed again after the V had been pushed 0.3 Å off its place, so that no symmetry could hold it. That gained no more than 0.02 eV. A lower form may still have been missed. Zero-point motion and the entropy of vibrations are left out."]}, "run_times": {"this_property": ["Choice of a supercell: 2 s on 16 vCPUs (AMD EPYC).", "r²SCAN single point, 12 runs: from 13 s (29 atoms, 256 k-points) to 4.2 min (58 atoms, 128 k-points, spin-polarised) on 16 vCPUs (AMD EPYC), summing to 16 min.", "r²SCAN relaxation in a fixed cell, 16 runs (58 atoms, 3×3×3 k-mesh): from 17 s (3 steps) to 2.5 min (spin-polarised, 5 steps) on 16 vCPUs, summing to 19 min.", "Together these used 9.5 vCPU-hours.", "Its runs, timed or not, include those on the perfect crystal, but not any shared ones behind its elements' energies and its competing phases."]}}